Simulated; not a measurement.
{"material": "ZrO2 with Y on 6.25% of the cation sites and Ta on 6.25% of the cation sites, as a (001) film at -2% biaxial strain", "wanted": "its permittivity, stiffness and piezoelectric constants", "series": ["Fluorite oxides with 2 Y on cation sites and 2 Ta on cation sites, in a cell of 32 formula units, as a (001) film at -2% strain: the host changes", "ZrO2 with 2 Y on cation sites and 2 Ta on cation sites, in a cell of 32 formula units, as a (001) film: the strain changes", "ZrO2 with 2 X on cation sites and 2 Ta on cation sites, in a cell of 32 formula units, as a (001) film at -2% strain: the element X changes"], "method": "Plane-wave PAW DFT in our DFT code, at 0 K, in a neutral periodic cell of 32 formula units, Zr28Y2Ta2O64, with a smooth cutoff centred at 570 eV (510 in HSE06). Structures were searched with the learned potential PET-MAD, and relaxed on the forces of r²SCAN+rVV10. The cations are in one fixed quasi-random arrangement. The search for the tetragonal phase leans against forms in which Hf and Zr lose their eighth bond, so such a form can lie lower. The film is a bulk cell with no surfaces, whose plane is held at this strain from the same composition's stress-free polar phase (positive is tensile). It can stretch and shear out of that plane. The other phases are clamped to that plane, each in the lowest of the orientations that fit it best. One that wasn't found may last in an orientation that fits less well. Values in r²SCAN, PBEsol and LDA are each relaxed again in that functional, on its own lattice. Gaps are between the last filled and the first empty level on four k-points that include Γ, after a search for lower electronic states, and HSE06's are on the r²SCAN+rVV10 structures. Optical permittivities and Born charges are by perturbation theory, on k-points that our DFT code refines. The ions' harmonic response, the stiffness and the Berry phases are by finite differences on the k-point (¼, ¼, ¼).", "definitions": "Permittivities are relative and at fixed strain, stiffnesses are at fixed field, and piezoelectric constants are the proper ones. All are those of one domain, with no part from moving walls, hopping defects or a change of phase. Axes 1, 2 and 3 are x, y and z, which lie along or near each cell's a, b and c. In the polar phase a is the long axis, and c points along the polarisation as counted from the fluorite structure. The tetragonal phase has a cell like the fluorite's, and its fourfold axis is that of its largest shift, which is usually a. d33f is along the normal of the film, with the plane across it clamped. A mean is a third of the trace. Stiffnesses are the slopes of the stress in the strained state, and C13 is that of σ3. The effective polar frequency is that at which one vibration with all the Born charges' strength would give the ions' part of the permittivity. The shifts are means along axis 3, for a field or a strain along it, and linearity is tested only there. Coordinations are Hoppe's effective ones.", "known_errors": ["Mean errors of r²SCAN+rVV10 against measurements at room temperature, with marks that were set beforehand: monoclinic and polar fluorites' static permittivity, 17% on 4 values (mark 25%); bulk yttria-stabilised zirconia's static permittivity, 21% on 4 values (mark 20%) and 44% on 1 change with doping, which misses; doped tetragonal and cubic films' static permittivity, 41% on 6 values (mark 25%), which misses; yttria-stabilised zirconia's optical permittivity, 9% on 1 value (mark 10%).", "For HfO2 and its alloys alone, the sizes were off by these amounts: static permittivity −31 to +145% (8 values).", "For ZrO2 and its alloys alone, the sizes were off by these amounts: static permittivity −11 to +27% (6 values); optical permittivity +9% (1 value).", "Laboratories differ by up to about half on these permittivities. Stiffnesses, piezoelectric constants, strained films and uncompensated vacancies weren't checked against measurements.", "Against denser k-meshes, in one or two doped cells, the semilocal permittivities, stiffnesses and e33 moved by 0.2% at most, and the shears' e by under 2%, but the one k-point splits tetragonal HfO2's two equal principal values by up to 6%.", "In 16 polar cells VASP, along our DFT code's patterns of shifts, differed on average by 2.9% in the ions' part of ε33, 3.7% in e33 and 0.6% in C33.", "In 3 doped hafnias, the standard deviation between two or three quasi-random arrangements was 0 to 2% in the monoclinic phase's mean static permittivity, 1 to 5% in the polar one's, 18 to 39% in the tetragonal one's and 7 to 43% in e33.", "In 5 doped zirconias, the standard deviation between two or three quasi-random arrangements was 0 to 1% in the monoclinic phase's mean static permittivity, 1 to 10% in the polar one's, 2 to 7% in the tetragonal one's and 3 to 32% in e33."], "phases": {"polar orthorhombic (Pca2₁)": {"mean_static_permittivity": {"r²SCAN+rVV10": 23.7, "r²SCAN": 24.3, "PBEsol": 24.9, "LDA": 23.5}, "static_permittivity_normal_to_the_film": {"r²SCAN+rVV10": 26.1, "r²SCAN": 26.8, "PBEsol": 26.8, "LDA": 25.4}, "static_permittivity_11_22_33": {"r²SCAN+rVV10": [20.3, 24.6, 26.1], "r²SCAN": [20.9, 25.4, 26.8], "PBEsol": [21.5, 26.5, 26.8], "LDA": [20.2, 24.9, 25.4]}, "mean_optical_permittivity": {"r²SCAN+rVV10": 5.05, "r²SCAN": 5.03, "PBEsol": 5.51, "LDA": 5.49}, "e33_C_per_m2": {"r²SCAN+rVV10": -1.03, "r²SCAN": -0.8, "PBEsol": -0.92, "LDA": -1.22}, "e31_C_per_m2": {"r²SCAN+rVV10": -0.89, "r²SCAN": -1.03, "PBEsol": -0.81, "LDA": -0.62}, "e32_C_per_m2": {"r²SCAN+rVV10": -1.91, "r²SCAN": -1.85, "PBEsol": -1.79, "LDA": -1.78}, "e15_C_per_m2": {"r²SCAN+rVV10": -0.04, "r²SCAN": -0.06, "PBEsol": -0.03, "LDA": 0.02}, "e24_C_per_m2": {"r²SCAN+rVV10": 0.89, "r²SCAN": 0.9, "PBEsol": 0.94, "LDA": 0.96}, "d33f_pm_per_V": {"r²SCAN+rVV10": -2.61, "r²SCAN": -2.01, "PBEsol": -2.41, "LDA": -3.08}, "C11_C22_C33_GPa": {"r²SCAN+rVV10": [439, 391, 398], "r²SCAN": [426, 393, 402], "PBEsol": [424, 379, 388], "LDA": [452, 397, 403]}, "C23_C13_C12_GPa": {"r²SCAN+rVV10": [146, 138, 196], "r²SCAN": [146, 133, 187], "PBEsol": [145, 138, 192], "LDA": [153, 154, 210]}, "C44_C55_C66_GPa": {"r²SCAN+rVV10": [89, 99, 143], "r²SCAN": [88, 94, 139], "PBEsol": [83, 93, 136], "LDA": [87, 100, 145]}, "gap_eV": {"r²SCAN+rVV10": 4.16, "r²SCAN": 4.16, "PBEsol": 3.64, "LDA": 3.64, "HSE06": 5.28}, "lattice_constants_A": {"r²SCAN+rVV10": [5.168, 4.967, 5.161], "r²SCAN": [5.184, 4.978, 5.173], "PBEsol": [5.155, 4.957, 5.151], "LDA": [5.112, 4.923, 5.115]}, "what_explains_them_in_r²SCAN+rVV10": {"angles_deg": [89.7, 89.9, 90.0], "volume_per_cation_site_A3": 33.12, "density_g_per_cm3": 6.452, "by_element": {"Y": {"coordination": 6.8, "bond_A": 2.242, "bader_charge_e": 2.24, "mean_born_charge_e": 4.05, "shift_against_O_pm_per_MV_per_cm": 0.92, "shift_against_O_pm_per_percent_of_strain": -1.33}, "Zr": {"coordination": 6.8, "bond_A": 2.131, "bader_charge_e": 2.69, "mean_born_charge_e": 5.38, "shift_against_O_pm_per_MV_per_cm": 0.86, "shift_against_O_pm_per_percent_of_strain": -0.88}, "Ta": {"coordination": 6.7, "bond_A": 2.036, "bader_charge_e": 3.04, "mean_born_charge_e": 6.29, "shift_against_O_pm_per_MV_per_cm": 0.7, "shift_against_O_pm_per_percent_of_strain": -0.8}, "O": {"coordination": 3.4, "bond_A": 2.125, "bader_charge_e": -1.34, "mean_born_charge_e": -2.68}}, "mean_stress_in_the_plane_GPa": -9.6, "anions'_mean_polar_shift_A": 0.302, "effective_polar_frequency_per_cm": 320, "ions'_part_of_the_permittivity_33": {"linear": 21.1, "between fields of ±1 MV/cm": 21.1}, "with_the_ions_clamped": {"e33_C_per_m2": 0.69, "C33_GPa": 438}, "ions'_part_of_e33_C_per_m2": {"linear": -1.72, "between strains of ±0.5%": -1.72}}}, "tetragonal (P4₂/nmc)": {"orientation": "It has its fourfold axis along the film's normal.", "mean_static_permittivity": {"r²SCAN+rVV10": 45.1, "r²SCAN": 49.1, "PBEsol": 52.9}, "static_permittivity_normal_to_the_film": {"r²SCAN+rVV10": 21.1, "r²SCAN": 20.1, "PBEsol": 25.0}, "static_permittivity's_principal_values": {"r²SCAN+rVV10": [21.0, 53.2, 61.2], "r²SCAN": [20.1, 58.9, 68.2], "PBEsol": [24.2, 60.6, 73.8]}, "mean_optical_permittivity": {"r²SCAN+rVV10": 5.07, "r²SCAN": 5.03, "PBEsol": 5.55}, "gap_eV": {"r²SCAN+rVV10": 4.33, "r²SCAN": 4.36, "PBEsol": 3.8, "HSE06": 5.46}, "lattice_constants_A": {"r²SCAN+rVV10": [5.168, 4.967, 5.217], "r²SCAN": [5.184, 4.978, 5.25], "PBEsol": [5.155, 4.957, 5.186]}, "share_of_Hf_and_Zr_with_eight_bonds_of_those_that_vacancies_allow": {"r²SCAN+rVV10": 1.0, "r²SCAN": 1.0, "PBEsol": 1.0}, "no_value": {"LDA": "The relaxation turned it, to have its fourfold axis in the film's plane."}, "what_explains_them_in_r²SCAN+rVV10": {"volume_per_cation_site_A3": 33.48, "density_g_per_cm3": 6.382, "by_element": {"Y": {"coordination": 7.8, "bond_A": 2.304, "bader_charge_e": 2.26, "mean_born_charge_e": 4.02, "shift_against_O_pm_per_MV_per_cm": 0.5}, "Zr": {"coordination": 6.7, "bond_A": 2.148, "bader_charge_e": 2.7, "mean_born_charge_e": 5.45, "shift_against_O_pm_per_MV_per_cm": 0.6}, "Ta": {"coordination": 4.6, "bond_A": 1.941, "bader_charge_e": 3.0, "mean_born_charge_e": 6.14, "shift_against_O_pm_per_MV_per_cm": 1.19}, "O": {"coordination": 3.2, "bond_A": 2.142, "bader_charge_e": -1.34, "mean_born_charge_e": -2.7}}, "mean_stress_in_the_plane_GPa": -3.2, "anions'_mean_tetragonal_shift_along_a_b_c_A": [0.1, 0.02, 0.25], "effective_polar_frequency_per_cm": 217, "ions'_part_of_the_permittivity_33": {"linear": 16.2, "between fields of ±1 MV/cm": 16.3}}}, "monoclinic (P2₁/c)": {"orientation": "It has its long axis (when stress-free) along the film's normal and its twofold axis in the film's plane.", "mean_static_permittivity": {"r²SCAN+rVV10": 19.1, "r²SCAN": 19.4, "PBEsol": 19.9, "LDA": 18.8}, "static_permittivity_normal_to_the_film": {"r²SCAN+rVV10": 16.1, "r²SCAN": 16.3, "PBEsol": 16.6, "LDA": 15.8}, "static_permittivity's_principal_values": {"r²SCAN+rVV10": [15.9, 20.2, 21.1], "r²SCAN": [16.1, 20.8, 21.5], "PBEsol": [16.4, 21.0, 22.1], "LDA": [15.6, 19.7, 21.0]}, "mean_optical_permittivity": {"r²SCAN+rVV10": 4.91, "r²SCAN": 4.87, "PBEsol": 5.33, "LDA": 5.33}, "gap_eV": {"r²SCAN+rVV10": 4.12, "r²SCAN": 4.08, "PBEsol": 3.52, "LDA": 3.53, "HSE06": 5.2}, "lattice_constants_A": {"r²SCAN+rVV10": [5.168, 4.967, 5.363], "r²SCAN": [5.184, 4.978, 5.406], "PBEsol": [5.155, 4.957, 5.379], "LDA": [5.112, 4.923, 5.323]}, "what_explains_them_in_r²SCAN+rVV10": {"angles_deg": [97.8, 90.0, 90.0], "volume_per_cation_site_A3": 34.1, "density_g_per_cm3": 6.266, "by_element": {"Y": {"coordination": 6.7, "bond_A": 2.23, "bader_charge_e": 2.23, "mean_born_charge_e": 4.01, "shift_against_O_pm_per_MV_per_cm": 0.42}, "Zr": {"coordination": 6.6, "bond_A": 2.123, "bader_charge_e": 2.68, "mean_born_charge_e": 5.32, "shift_against_O_pm_per_MV_per_cm": 0.45}, "Ta": {"coordination": 6.5, "bond_A": 2.03, "bader_charge_e": 3.03, "mean_born_charge_e": 6.33, "shift_against_O_pm_per_MV_per_cm": 0.43}, "O": {"coordination": 3.3, "bond_A": 2.12, "bader_charge_e": -1.34, "mean_born_charge_e": -2.65}}, "mean_stress_in_the_plane_GPa": -9.5, "effective_polar_frequency_per_cm": 363, "ions'_part_of_the_permittivity_33": {"linear": 11.5, "between fields of ±1 MV/cm": 11.5}}}}, "changes": {"from": "ZrO2 with Y on 6.25% of the cation sites and Ta on 6.25% of the cation sites, as a (001) film at 0% biaxial strain", "the polar phase's static permittivity normal to the film": {"r²SCAN+rVV10": -1.0, "r²SCAN": -1.3, "PBEsol": -0.9, "LDA": -0.4, "methods_agree_on_the_sign": "yes"}, "the polar phase's e33, in C/m²": {"r²SCAN+rVV10": 0.66, "r²SCAN": 0.72, "PBEsol": 0.65, "LDA": 0.57, "methods_agree_on_the_sign": "yes"}, "the polar phase's d33 with its plane clamped, in pm/V": {"r²SCAN+rVV10": 2.03, "r²SCAN": 2.11, "PBEsol": 2.03, "LDA": 1.84, "methods_agree_on_the_sign": "yes"}, "the monoclinic phase's static permittivity normal to the film, with its long axis (when stress-free) along the film's normal and its twofold axis in the film's plane": {"r²SCAN+rVV10": -0.5, "r²SCAN": -0.7, "PBEsol": -0.6, "LDA": -0.4, "methods_agree_on_the_sign": "yes"}}, "r²SCAN+rVV10_structure_of_the_polar_phase": {"cell_A": [[10.336, 0.0, 0.0], [0.0, 9.934, 0.0], [0.025, 0.05, 10.322]], "fractional_positions": {"Y": "0.9872 0.9916 0.9976; 0.4863 0.4943 0.4985", "Zr": "0.9834 0.9910 0.5001; 0.0156 0.7585 0.7483; 0.0150 0.7601 0.2511; 0.9849 0.4904 0.9999; 0.9838 0.4915 0.5006; 0.0167 0.2591 0.7483; 0.0176 0.2601 0.2508; 0.7649 0.9897 0.7513; 0.7665 0.9891 0.2499; 0.7356 0.7601 0.0023; 0.7330 0.7612 0.5030; 0.7656 0.4912 0.2486; 0.7324 0.2572 0.0029; 0.7349 0.2582 0.4987; 0.4840 0.9902 0.9984; 0.4846 0.9920 0.5014; 0.5145 0.7586 0.7480; 0.5160 0.7616 0.2496; 0.4838 0.4914 0.0004; 0.5149 0.2600 0.7506; 0.2649 0.9891 0.7499; 0.2635 0.9907 0.2472; 0.2338 0.7571 0.9982; 0.2333 0.7599 0.4991; 0.2662 0.4883 0.7506; 0.2661 0.4910 0.2501; 0.2327 0.2590 0.0022; 0.2348 0.2600 0.5007", "Ta": "0.7670 0.4882 0.7514; 0.5163 0.2598 0.2509", "O": "0.8661 0.8458 0.8700; 0.8794 0.8544 0.6241; 0.8690 0.8539 0.3761; 0.8742 0.8466 0.1296; 0.9310 0.5798 0.8087; 0.8102 0.5854 0.5773; 0.9325 0.5882 0.3188; 0.8125 0.5841 0.0643; 0.8621 0.3556 0.8710; 0.8801 0.3555 0.6265; 0.8671 0.3556 0.3754; 0.8815 0.3540 0.1240; 0.9303 0.0899 0.8049; 0.8119 0.0879 0.5639; 0.9313 0.0909 0.3195; 0.8081 0.0907 0.0726; 0.6186 0.8885 0.8747; 0.6302 0.9048 0.6253; 0.6189 0.8980 0.3750; 0.6297 0.8976 0.1240; 0.6878 0.6498 0.8111; 0.5659 0.6760 0.5708; 0.6819 0.6579 0.3233; 0.5666 0.6611 0.0668; 0.6225 0.4011 0.8723; 0.6414 0.3949 0.6319; 0.6176 0.3868 0.3655; 0.6279 0.3926 0.1262; 0.6789 0.1570 0.8266; 0.5624 0.1672 0.5650; 0.6781 0.1628 0.3117; 0.5580 0.1644 0.0764; 0.3687 0.8526 0.8741; 0.3809 0.8555 0.6249; 0.3688 0.8588 0.3735; 0.3831 0.8522 0.1225; 0.4350 0.5878 0.8183; 0.3079 0.5928 0.5742; 0.4313 0.5907 0.3049; 0.3132 0.5828 0.0626; 0.3713 0.3523 0.8776; 0.3762 0.3478 0.6288; 0.3721 0.3449 0.3675; 0.3850 0.3483 0.1286; 0.4345 0.0869 0.8152; 0.3138 0.0861 0.5631; 0.4381 0.0956 0.3093; 0.3129 0.0840 0.0628; 0.1235 0.8891 0.8681; 0.1300 0.8959 0.6231; 0.1168 0.8981 0.3738; 0.1365 0.8884 0.1280; 0.1791 0.6545 0.8195; 0.0591 0.6651 0.5634; 0.1835 0.6611 0.3186; 0.0606 0.6624 0.0650; 0.1170 0.3926 0.8758; 0.1294 0.3982 0.6249; 0.1201 0.3970 0.3764; 0.1320 0.4023 0.1254; 0.1824 0.1588 0.8211; 0.0647 0.1636 0.5668; 0.1852 0.1605 0.3190; 0.0690 0.1703 0.0769"}}, "run_times": ["one phase's search with PET-MAD, and its r²SCAN+rVV10 relaxations in our DFT code, 6 runs (96 atoms): 158 to 360 s each on 8 vCPUs (AMD EPYC).", "one phase's r²SCAN+rVV10 relaxations in our DFT code as a clamped film, with starts and steps from PET-MAD, 3 runs (96 atoms): 157 to 394 s each on 8 vCPUs (AMD EPYC, Intel Xeon).", "r²SCAN+rVV10 relaxations and responses to fields and strains, for 3 phases, in our DFT code (96 atoms): 4,606 s on 16 vCPUs (Intel Xeon).", "the phases relaxed again in r²SCAN, in our DFT code, with steps from PET-MAD (96 atoms): 275 s on 8 vCPUs (Intel Xeon).", "r²SCAN relaxations and responses to fields and strains, for 3 phases, in our DFT code (96 atoms): 2,126 s on 16 vCPUs (Intel Xeon).", "the phases relaxed again in PBEsol, in our DFT code, with steps from PET-MAD (96 atoms): 167 s on 8 vCPUs (Intel Xeon).", "PBEsol relaxations and responses to fields and strains, for 3 phases, in our DFT code (96 atoms): 1,022 s on 16 vCPUs (AMD EPYC).", "the phases relaxed again in LDA, in our DFT code, with steps from PET-MAD (96 atoms): 288 s on 8 vCPUs (Intel Xeon).", "LDA relaxations and responses to fields and strains, for 3 phases, in our DFT code (96 atoms): 1,123 s on 16 vCPUs (Intel Xeon).", "HSE06 single points in our DFT code, with a search for lower electronic states (96 atoms): 797 s on 16 vCPUs (Intel Xeon)."]}